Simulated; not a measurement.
{"formula": "Sr2SnGeTe4", "space_group": "P2/m", "property": "Bader charges", "method": {"name": "r²SCAN+rVV10, with Bader's analysis of the density", "program": "our DFT code", "known_error": "In our tests on over 100 crystals, our DFT code's and VASP's mean charges of an element differed by 0.01 e in the median, and by about 0.3 e at most, in perchlorates, where our DFT code's match a calculation with all the electrons."}, "notes": ["A Bader charge is not an oxidation state: in a salt it's usually smaller, and in an alloy it also counts how the atoms share the space.", "Our own script averages the atoms' charges, and gives any maximum of the density on a bond between two like atoms of a non-metal or metalloid to those atoms.", "The values leave out spin–orbit coupling.", "The remaining notes are on the crystal's structure and ground state.", "The gap in r²SCAN+rVV10 is typically 20 to 30% too narrow, by our tests.", "With spin–orbit coupling a gap in r²SCAN+rVV10 is usually too narrow, so it needn't be nearer the real one than the gap without."], "structure": {"cell": {"a": 7.858, "b": 4.532, "c": 7.94, "beta": 109.21}, "sites": [["Sr", "1a", 0, 0, 0], ["Sr", "1e", 0.5, 0.5, 0], ["Sn", "1f", 0, 0.5, 0.5], ["Ge", "1g", 0.5, 0, 0.5], ["Te", "2m", 0.2525, 0, 0.7331], ["Te", "2n", 0.2655, 0.5, 0.2727]], "relaxed_in": "r²SCAN+rVV10", "starting_structure": "a calculated one from the Alexandria database"}, "values": {"mean_charges_e": {"Sr": 1.45, "Sn": 0.78, "Ge": 0.59, "Te": -1.07}, "mean_basin_volumes_Å3": {"Sr": 20.6, "Sn": 25.3, "Ge": 21.6, "Te": 44.7}}, "ground_state": {"method": "r²SCAN+rVV10", "program": "our DFT code", "energy_above_hull_meV_per_atom": 102, "magnetic_order": "none"}, "run_times": {"this_property": ["Our DFT code, r²SCAN+rVV10 single point with Bader charges (8 atoms, 128 k-points): 43 s on 4 vCPUs (Intel Xeon)."]}}